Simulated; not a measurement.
{"formula": "SrPt2GaGe", "space_group": "P4/nmm", "property": "relaxed structure and formation energy", "method": {"name": "r²SCAN", "program": "our DFT code", "known_error": "On alloys and other crystals with few anions or none in our tests, it missed measured formation enthalpies by 0.05 eV per atom and volumes by 1.5% on average. Its competing phases and elements may have used any of our builds. Put on one zero, their energies agreed within 0.13 meV per atom in nine of ten, but about one magnetic run in fifty ended in another state."}, "notes": ["A learned potential took the relaxation's first steps, and DFT finished it. No distortion of lower symmetry was looked for, except any that an order of spins or orbitals brings, so the crystal may be unstable against one.", "The values with spin–orbit coupling rest on a further run, with no atom moved. All the others leave it out. In our tests on six compounds, our DFT code and VASP differed by 0.01 eV per atom on average in the coupling's effect on the formation energy.", "The hull is built from a list of measured and predicted phases of these elements, in the same method. Most of those were relaxed by a learned potential and then loosely by DFT, which in a few left the potential's cell as it was.", "In our tests the cohesive energies of 22 transition metals missed by 0.4 eV per atom on average, and a compound carries its elements' errors in proportion.", "The states at the Fermi level are averaged over about 0.1 eV.", "A label such as Pt1 counts that element's sites, in the structure's order.", "The formation energy is relative to fcc Sr (ferromagnetic in r²SCAN, unlike the real metal; the moments lower that metal by about 8 meV per Sr atom), fcc Pt, α-Ga and diamond Ge.", "Our list of phases has no other structure of this formula, so none was compared."], "values": {"formation_energy_eV_per_atom": -0.897, "energy_above_hull_meV_per_atom": 0, "cohesive_energy_eV_per_atom": 4.87, "band_gap_eV": 0.0, "states_at_fermi_level_per_eV_per_atom": 0.54, "unenhanced_sommerfeld_coefficient_mJ_per_K2_per_mol_of_atoms": 1.27, "density_g_per_cm3": 10.45, "volume_Å3_per_atom": 19.71, "magnetic_order": "none", "formation_energy_with_spin_orbit_eV_per_atom": -0.873, "band_gap_with_spin_orbit_eV": 0.0, "states_at_fermi_level_with_spin_orbit_per_eV_per_atom": 0.54, "dimensions_of_bonding": 3, "is_polar": false, "nearest_neighbours_Å": {"Pt–Ge": 2.52, "Pt–Ga": 2.57, "Sr–Pt": 3.33}, "neighbours": {"Sr": "8 Pt (4 at 3.33 and 4 at 3.38 Å), 4 Ge at 3.34 Å and 4 Ga at 3.39 Å [1 more Ge at 3.86 Å]", "Pt1": "4 Ge at 2.54 Å, 4 Pt at 3.09 Å and 4 Sr at 3.38 Å", "Pt2": "1 Ge at 2.52 Å, 4 Ga at 2.57 Å and 4 Sr at 3.33 Å", "Ga": "4 Pt at 2.57 Å, 4 Ga at 3.09 Å and 4 Sr at 3.39 Å [distorted cuboctahedron]", "Ge": "5 Pt (1 at 2.52 and 4 at 2.54 Å) and 4 Sr at 3.34 Å [1 more Sr at 3.86 Å]"}, "lowest_mixture_of_other_formulas": [{"formula": "SrPt2Ga2", "space_group": "P4/nmm", "share_of_atoms": 0.5, "formation_energy_eV_per_atom": -0.935, "structure_is_from": "Alexandria"}, {"formula": "SrPt2Ge2", "space_group": "P2_1/c", "share_of_atoms": 0.5, "formation_energy_eV_per_atom": -0.858, "structure_is_by_analogy": true}], "energy_above_that_mixture_meV_per_atom": 0}, "structure": {"origin_choice": 2, "cell": {"a": 4.369, "c": 10.325}, "sites": [["Sr", "2c", 0.25, 0.25, 0.2492], ["Pt", "2a", 0.75, 0.25, 0], ["Pt", "2c", 0.25, 0.25, 0.6306], ["Ga", "2b", 0.75, 0.25, 0.5], ["Ge", "2c", 0.25, 0.25, 0.875]], "relaxed_in": "r²SCAN", "before_relaxation": {"source": "a calculated one from the Open Quantum Materials Database", "space_group": "P4/nmm", "origin_choice": 2, "cell": {"a": 4.431, "c": 10.304}, "sites": [["Sr", "2c", 0.25, 0.25, 0.2479], ["Pt", "2a", 0.75, 0.25, 0], ["Pt", "2c", 0.25, 0.25, 0.6306], ["Ga", "2b", 0.75, 0.25, 0.5], ["Ge", "2c", 0.25, 0.25, 0.8757]]}}, "notes_on_the_results": {"notes": ["The relaxed crystal is itself among the listed phases, one from OQMD.", "No lower state came from starting with parallel or opposed spins."]}, "run_times": {"relaxation_and_ground_state": ["The learned potential PET-MAD, first guess at the structure, which DFT may not use (10 atoms): 24 s on 4 vCPUs (Intel Xeon).", "Our DFT code, r²SCAN single point, 9 runs (10 atoms): from 11 s (192 k-points, light settings) to 26 s (192 k-points, spin-polarised, light settings) on 4 vCPUs (AMD EPYC), summing to 2.4 min.", "Our DFT code, r²SCAN single point, 3 runs (20 atoms, spin-polarised, light settings): from 16 s (100 k-points) to 20 s (96 k-points) on 16 vCPUs (AMD EPYC), summing to 53 s.", "Our DFT code, r²SCAN relaxation, 2 runs (10 atoms): 11 s (196 k-points, 6 steps) and 15 s (432 k-points, 5 steps) on 16 vCPUs (AMD EPYC).", "Our DFT code, r²SCAN single point with band energies (10 atoms, 256 k-points, bands at 115 k-points): 10 s on 16 vCPUs (AMD EPYC).", "Our DFT code, r²SCAN single point with density of states (10 atoms, 147 k-points, 1,176-point k-mesh for the density of states): 13 s on 16 vCPUs (AMD EPYC).", "Our DFT code, r²SCAN+SOC single point with density of states (10 atoms, 147 k-points, 1,176-point k-mesh for the density of states): 31 s on 16 vCPUs (AMD EPYC).", "Together these used 47 vCPU-minutes."]}}